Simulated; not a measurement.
{"formula": "CaMg(CO3)2", "space_group": "R-3", "property": "the elastic constants, and the bulk, shear and Young's moduli, in HSE06", "method": {"name": "small strains in HSE06, starting from the crystal as relaxed in HSE06", "program": "dft", "run_in": "HSE06", "as_run": ["The DFT code strained the relaxed crystal in HSE06. Its stresses are corrected for a coarse k-mesh by runs of r²SCAN."], "by_quantity": ["bulk modulus: HSE06, Hill's mean"], "in_general": "The crystal is relaxed in HSE06, with D3 dispersion if its ground state is in HSE06+D3 or has layers, chains or molecules, and strained slightly along each independent direction, in its magnetic order. Each cell's atoms are relaxed on a coarse k-mesh, and r²SCAN's change of stress on a fine one corrects for that, except in magnetic, correlated or nearly gapless insulators. The moduli are Hill's means at 0 K. The DFT code relaxes the crystal and each strained cell's atoms, and gives the stresses. Our own scripts combine them and fit the constants."}, "notes": ["The DFT code strained the relaxed crystal in HSE06. Its stresses are corrected for a coarse k-mesh by runs of r²SCAN."], "structure": {"cell": {"a": 4.809, "c": 16.091}, "sites": [["Ca", "3a", 0, 0, 0], ["Mg", "3b", 0, 0, 0.5], ["C", "6c", 0, 0, 0.2426], ["O", "18f", 0.034, 0.2813, 0.2436]], "relaxed_in": "HSE06", "starting_structure": "a measured one from the Crystallography Open Database"}, "values": {"bulk_modulus_in_HSE06_in_GPa": 95, "shear_modulus_in_HSE06_in_GPa": 47, "Young's_modulus_in_HSE06_in_GPa": 121}, "notes_on_the_results": {"notes": ["Elastic constants in GPa (atoms relaxed under strains of about 1%, x along a and y in the plane of a and b): C₁₁ = 205, C₁₂ = 68.4, C₁₃ = 57.5, C₃₃ = 114, C₄₄ = 40.4, C₁₄ = 18.2, C₁₅ = −12.3.", "A polycrystal, by Hill's mean: bulk modulus 94.7 GPa, shear modulus 47.1 GPa, Young's modulus 121 GPa, Poisson's ratio 0.29.", "Held at the hybrid's lattice and not its own, and with its atoms relaxed, r²SCAN gives a bulk modulus of 95.4 GPa and a shear modulus of 46.7 GPa."]}, "run_times": {"this_calculation": ["r²SCAN relaxation in a fixed cell for the elastic constants, 5 runs (10 atoms, 196 k-points, 5 steps): 8 to 48 s each on 16 vCPUs, summing to 2.2 min.", "HSE06 relaxation in a fixed cell for the elastic constants, 4 runs (10 atoms, 32 k-points, 4 steps): 1.7 to 2.1 min each on 16 vCPUs (Intel Xeon), summing to 7.4 min.", "r²SCAN single point for the elastic constants, 8 runs (10 atoms): from 3 s (32 k-points) to 21 s (196 k-points) on 4 vCPUs (Intel Xeon), summing to 61 s.", "Together these used 2.6 vCPU-hours."]}}